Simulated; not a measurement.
{"formula": "BaCaSn", "space_group": "Pnma", "property": "relaxed structure and formation energy", "method": {"name": "r²SCAN", "program": "dft", "known_error": "On alloys and other crystals with few anions or none in our tests, it missed measured formation enthalpies by 0.05 eV per atom and volumes by 1.5% on average."}, "notes": ["A learned potential took the relaxation's first steps, and DFT finished it. No distortion of lower symmetry was looked for, except any that an order of spins or orbitals brings, so the crystal may be unstable against one.", "The values with spin–orbit coupling rest on a further run, with no atom moved. All the others leave it out.", "The hull is built from a list of measured and predicted phases of these elements, in the same method. Most of those were relaxed by a learned potential and then loosely by DFT, which in a few left the potential's cell as it was.", "The formation energy is relative to bcc Ba, fcc Ca and grey Sn.", "Our list of phases has no other structure of this formula, so none was compared."], "caution": "Some of these results are doubtful; see the notes after them.", "structure": {"cell": {"a": 8.898, "b": 5.318, "c": 9.674}, "sites": [["Ba", "4c", 0.0207, 0.25, 0.1818], ["Ca", "4c", 0.1441, 0.25, 0.5728], ["Sn", "4c", 0.2768, 0.25, 0.8928]], "relaxed_in": "r²SCAN", "before_relaxation": {"source": "a calculated one from the Materials Project", "space_group": "Pnma", "cell": {"a": 8.926, "b": 5.32, "c": 9.715}, "sites": [["Ba", "4c", 0.0215, 0.25, 0.181], ["Ca", "4c", 0.1431, 0.25, 0.5716], ["Sn", "4c", 0.2766, 0.25, 0.8917]]}}, "values": {"formation_energy_eV_per_atom": -0.826, "energy_above_hull_meV_per_atom": 0, "cohesive_energy_eV_per_atom": 3.29, "band_gap_eV": 0.51, "gap_is_direct": false, "least_direct_gap_eV": 0.54, "density_g_per_cm3": 4.3, "volume_Å3_per_atom": 38.15, "magnetic_order": "none", "formation_energy_with_spin_orbit_eV_per_atom": -0.827, "band_gap_with_spin_orbit_eV": 0.48, "least_direct_gap_with_spin_orbit_eV": 0.51, "dimensions_of_bonding": 3, "is_polar": false, "nearest_neighbours_Å": {"Ca–Sn": 3.25, "Ba–Sn": 3.61}, "neighbours": {"Ba": "5 Sn (1 at 3.61, 2 at 3.81 and 2 at 3.82 Å), 6 Ca at 3.85 to 4.16 Å and 2 Ba at 4.42 Å", "Ca": "4 Sn (2 at 3.25, 1 at 3.29 and 1 at 3.31 Å), 6 Ba at 3.85 to 4.16 Å and 2 Ca at 3.95 Å", "Sn": "4 Ca (2 at 3.25, 1 at 3.29 and 1 at 3.31 Å) and 5 Ba (1 at 3.61, 2 at 3.81 and 2 at 3.82 Å)"}, "lowest_mixture_of_other_formulas": [{"formula": "Ba2Sn", "space_group": "Pnma", "share_of_atoms": 0.5, "formation_energy_eV_per_atom": -0.769, "structure_is_from": "the Materials Project"}, {"formula": "Ca2Sn", "space_group": "Pnma", "share_of_atoms": 0.5, "formation_energy_eV_per_atom": -0.766, "structure_is_from": "the Materials Project"}], "energy_above_that_mixture_meV_per_atom": -58}, "notes_on_the_results": {"notes": ["With a gap as narrow as this crystal's, r²SCAN can put the wrong valley lowest, as it does in Ge.", "The relaxed crystal is itself among the listed phases, one from the Materials Project, and the Materials Project or the COD lists a sample in its space group.", "No moments survive from a start with parallel spins.", "The band gap is indirect, from a point near k = (0, 0.07, 0.22) to Γ. At their nearest, the two edges' k-points lie 0.16 Å⁻¹ apart. The least direct gap lies at Γ. Here k is in the reciprocal axes of the conventional cell.", "At its size, the gap in r²SCAN is typically 20 to 40% too narrow, by our tests, and can be under half the real one."]}, "run_times": {"relaxation_and_ground_state": ["r²SCAN single point, 2 runs (12 atoms): 15 s (45 k-points) and 49 s (24 k-points, spin-polarised) on 4 vCPUs.", "r²SCAN relaxation, 2 runs (12 atoms): 8 s (90 k-points, 2 steps) and 51 s (54 k-points, 7 steps) on 16 vCPUs (AMD EPYC).", "r²SCAN single point with band energies (12 atoms, 54 k-points, bands at 78 k-points): 8 s on 16 vCPUs (AMD EPYC).", "r²SCAN single point with band energies, 2 runs (12 atoms, 54 k-points): 9 s (bands at 10 k-points) and 13 s (bands at 21 k-points) on 4 vCPUs (AMD EPYC).", "r²SCAN+SOC single point with band energies (12 atoms, 45 k-points, bands at 14 k-points): 44 s on 16 vCPUs (AMD EPYC).", "Together these used 35 vCPU-minutes."]}}